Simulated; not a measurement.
{"formula": "Y2BeO4", "space_group": "Pnma", "property": "lattice thermal conductivity", "of": {"temperature_K": 600}, "method": {"name": "the phonons' Boltzmann equation with three-phonon, four-phonon and isotope scattering, and wave-like tunnelling between branches, on forces from r²SCAN", "program": "The DFT code, phono3py 4.13 and FourPhonon 1.3, with our own scripts for the force constants", "known_error": "In our tests near 300 K, some in PBEsol, crystals that were too anharmonic for this method or had imaginary modes came out at 0.3 to 4 times the measured value."}, "notes": ["An element's sites are numbered in the order in which the structure lists them.", "Wavevectors q are in the reciprocal axes of the conventional cell.", "The remaining notes are on the crystal's structure and ground state.", "The gap in r²SCAN is typically 20 to 30% too narrow, by our tests."], "caution": "Some of these results are doubtful; see the notes after them.", "values": {"conductivity_W_per_m_K": null}, "structure": {"cell": {"a": 10.402, "b": 3.535, "c": 9.884}, "sites": [["Y", "4c", 0.0902, 0.25, 0.1769], ["Y", "4c", 0.1165, 0.25, 0.5887], ["Be", "4c", 0.1951, 0.25, 0.8741], ["O", "4c", 0.0142, 0.25, 0.3853], ["O", "4c", 0.0467, 0.25, 0.8511], ["O", "4c", 0.2502, 0.25, 0.0176], ["O", "4c", 0.279, 0.25, 0.7446]], "relaxed_in": "r²SCAN", "starting_structure": "a measured one from the Crystallography Open Database"}, "ground_state": {"method": "r²SCAN", "program": "dft", "energy_above_hull_meV_per_atom": 29, "magnetic_order": "none"}, "notes_on_the_results": {"notes": ["The conductivity isn't settled, since at 600 K the calculated widths of its phonons are on average 8.3% of their frequencies, and we trust this perturbation theory only up to 8%. The fitted force constants give no imaginary phonon.", "The solution itself came to 2.24 W/(m K), as a mean over directions. That and the figures below may be far off, and count as no values. In our tests, crystals that were too anharmonic mostly came out at 0.4 to 0.9 times their measured conductivities, but CuI at 4 times. The force constants were fitted to the forces in 50 randomly displaced supercells, with Born charges found by perturbation theory with r²SCAN.", "By direction, the solution came to 1.76 W/(m K) along a, 2.74 along b and 2.22 along c.", "The heat capacity is 2.90 MJ/(m³ K). In displacements as large as classical thermal motion's, the cubic forces are 20% of the harmonic ones. The strongest bonds set that figure, which says little of a loosely held atom. Over all the modes, most of which carry little heat, the phonons' widths are on average 8.3% of their frequencies. Four-phonon collisions make 20% of the scattering of those that carry the heat.", "Half of the heat is carried by phonons below 86 cm⁻¹, and nine tenths below 394, in a spectrum that reaches 1082 and whose widest gap runs from 734 to 887. Half is carried by free paths of over 6.5 nm, in modes that hold 0.84% of the heat capacity. Half is carried by phonons that are faster than 3.1 km/s, and half by those that live longer than 1.7 ps. These medians follow whichever modes still carry the heat, so more scattering can raise them.", "By frequency, in steps of 100 cm⁻¹ from zero, the shares of the heat are 57, 23, 7, 3, 3 and 3%, with 5% above 600. By branch, counted from the lowest at each wavevector, the first 6 carry 19, 19, 8, 6, 4 and 4%, and the other 78 together 40%.", "These are the 8 modes with the largest shares of the heat on this mesh of 165 wavevectors, each with its number of equivalent wavevectors, its frequency, speed and lifetime, and their joint share: branch 1 at q = (0, 0, 1/5), ×2, 21 cm⁻¹, 3.1 km/s, 73 ps, 8.2%; branch 2 at q = (0, 1/11, 0), ×2, 31 cm⁻¹, 3.7 km/s, 27 ps, 6.0%; branch 1 at q = (1/3, 0, 0), ×2, 38 cm⁻¹, 3.4 km/s, 13 ps, 3.4%; branch 2 at q = (1/3, 0, 1/5), ×4, 42 cm⁻¹, 3.1 km/s, 10 ps, 3.3%; branch 1 at q = (0, 1/11, 0), ×2, 27 cm⁻¹, 3.1 km/s, 19 ps, 2.9%; branch 3 at q = (1/3, 1/11, 2/5), ×8, 72 cm⁻¹, 3.8 km/s, 4.7 ps, 2.9%; branch 2 at q = (1/3, 0, 0), ×2, 47 cm⁻¹, 4.2 km/s, 7.1 ps, 2.7%; branch 1 at q = (0, 0, 2/5), ×2, 42 cm⁻¹, 3.0 km/s, 20 ps, 1.9%. The modes nearest Γ also stand for the longer waves that the mesh misses, so their shares, and those of the lowest frequencies, depend on the mesh. The four-phonon rates are sampled at random, so the lifetime and share of a mode that is scattered mostly that way can be far off.", "It would be 34% higher without four-phonon scattering, the same with one isotope of each element, and the same by relaxation times, which treat every collision as resisting the flow. Tunnelling between modes gives 31% of it, or 0.70 W/(m K), which is left out of the shares of the heat above. Our own correction for the longest sound waves, which phono3py's mesh samples poorly, gives 10% of the conductivity. In grains of 100 nm, whose walls scatter every phonon, it is 1.95 W/(m K), or 87% as much. That includes 0.70 W/(m K) of tunnelling, which was calculated again with the walls' scattering added to the modes' widths. Of the heat in those grains, tunnelling aside, half is carried below 103 cm⁻¹ and nine tenths below 474, and the lowest three branches carry 36%. With tunnelling, the conductivity within such a grain is 1.58 W/(m K) along a, 2.42 along b and 1.85 along c. Tunnelling isn't calculated again for the mean values without four-phonon scattering and with one isotope of each element, but is held at 0.70 W/(m K).", "By the fitted force constants, the lowest optical mode at Γ is 78 cm⁻¹, moving the atoms mostly along c, with 66% of its kinetic energy on Y (41% on Y2 and 25% on Y1) and 32% on O (25% on O2); and the lowest mode of the waves that double the cell, at q = (0, 0, 1/2), is 52 cm⁻¹, moving the atoms mostly along b, with 74% of its kinetic energy on Y (38% on Y1 and 36% on Y2) and 23% on O. A mode can be low because its atoms are heavy, so these shares needn't show which atom is held most loosely.", "At 600 K its phonons are strongly damped. Heat then also shifts their frequencies, which is left out, and can change the value by a third or more.", "A separate calculation of its harmonic spectrum, by frozen waves, found no imaginary mode at its own wavevectors."]}, "run_times": {"this_property": ["Drawing of randomly displaced supercells: 3 s on 4 vCPUs (AMD EPYC).", "r²SCAN single point, 54 runs: from 8 s (140 atoms, 1 k-point) to 38 s (140 atoms, 2×2×2 k-mesh) on 16 vCPUs (AMD EPYC), summing to 14 min.", "r²SCAN DFPT permittivity and Born charges with their ground state (28 atoms, 32 k-points, further k-points of its own for the field's response): 19 s on 16 vCPUs (AMD EPYC).", "phono3py and FourPhonon, phonon Boltzmann transport with three-phonon scattering and randomly sampled four-phonon processes, after a fit of force constants to given forces (28 atoms, 165 three-phonon q-points): 4.5 min on 16 vCPUs (Intel Xeon).", "Together these used 5.1 vCPU-hours."]}}